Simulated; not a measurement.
{"formula": "KHg2Np3Cl12", "space_group": "C2/m", "property": "Mössbauer parameters", "of": {"nucleus": "237Np"}, "method": {"name": "r²SCAN", "program": "dft", "known_error": "In our tests its isomer shifts missed 6 measured ones by 6 mm/s on average, of a range of 92."}, "notes": ["The parameters are for atoms at rest. They are calculated with harder PAW data than usual. Velocities are for the γ ray of 59.54 keV. They are calculated without the U, on the structure and in the magnetic order that r²SCAN+U gave. The coupling is eQVzz, for the ground level's tabulated quadrupole moment Q of +3886 mb (Stone, IAEA, INDC(NDS)-0833, 2021). A site's number counts its element's sites in the structure's order.", "The isomer shift is against NpAl₂, from the density at the nucleus by a straight line that is fitted to the measured shifts of 6 sites. So few sites, of which only one is in a metal, make the known error itself unsure. The one of Np(VI) was missed by 16 mm/s when it was left out of the fit. We haven't compared this nucleus's calculated couplings with measured ones.", "Spin–orbit coupling is left out, which can move the gradients at and beside Hg and Np. In our tests it moved some heavy elements' by next to nothing, and Bi's in Bi₂Se₃ by over half.", "The gradients are those of the magnetic state, whose order, uneven filling of the orbitals or slight distortion can give a site a gradient or an asymmetry that the structure's symmetry forbids.", "The remaining notes are on the crystal's structure and ground state.", "The ground state's moments on neptunium are the spins alone, without the orbital moments that spin–orbit coupling brings. The real moments on neptunium, and their order, may be quite different, or they may vanish.", "The ground state's two gaps alone don't show whether spin–orbit coupling has inverted the bands.", "With spin–orbit coupling a gap in r²SCAN+U is usually too narrow, unless the bands are inverted, so it needn't be nearer the real one than the gap without.", "r²SCAN+U can choose the wrong magnetic order, or give one to a crystal that really has none.", "With a U, an order of the f orbitals can distort a crystal far more than it really does."], "caution": "The crystal's structure or ground state is in some doubt; see the notes after the results.", "values": {"sites": {"Np1": {"isomer_shift_mm_per_s": 24, "quadrupole_coupling_mm_per_s": null}, "Np2": {"isomer_shift_mm_per_s": 0, "quadrupole_coupling_mm_per_s": null}}, "mean_isomer_shift_mm_per_s": 8}, "structure": {"cell": {"a": 17.929, "b": 10.167, "c": 10.844, "beta": 122.32}, "sites": [["K", "2a", 0, 0, 0], ["Hg", "4i", 0.4434, 0, 0.3189], ["Np", "2c", 0, 0, 0.5], ["Np", "4f", 0.25, 0.25, 0.5], ["Cl", "4i", 0.0544, 0, 0.778], ["Cl", "4i", 0.312, 0, 0.5599], ["Cl", "8j", 0.1244, 0.1948, 0.5514], ["Cl", "8j", 0.1478, 0.1963, 0.2323]], "relaxed_in": "r²SCAN+U (U = 1 eV on Np)", "starting_structure": "a calculated one from the Alexandria database"}, "ground_state": {"method": "r²SCAN+U", "program": "dft", "energy_above_hull_meV_per_atom": 199, "magnetic_order": "ferromagnetic", "kind_of_order_is_decided_in_this_method": false}, "notes_on_the_results": {"notes": ["At Np1 the calculation gives a quadrupole coupling eQVzz of −81.99 mm/s, from Vzz = −41.9 towards a neighbouring Cl and η = 0.12, with Vzz in 10²¹ V/m².", "At Np2 the calculation gives a quadrupole coupling eQVzz of −47.06 mm/s, from Vzz = −24.1 towards a neighbouring Cl and η = 0.62, with Vzz in 10²¹ V/m².", "No quadrupole coupling is given as a value, since the f shell may be partly filled, and this calculation can't be relied on for which of its orbitals are filled.", "No hyperfine field is given, since at Np it usually comes mostly from the 5f electrons' orbital moment, which needs spin–orbit coupling.", "The remaining notes are on the crystal's structure and ground state.", "The crystal's relaxation began in space group R-3m with 18 atoms in the primitive cell, and didn't keep that symmetry.", "The magnetic order is undecided, since the lowest states are too close to rank with confidence.", "The electrons with a U may settle in several states, and this is the lowest that a search found in this cell."]}, "run_times": {"this_property": ["r²SCAN single point, 2 runs (18 atoms, spin-polarised): 54 s (48 k-points) and 87 s (16 k-points) on 16 vCPUs.", "r²SCAN single point with electric field gradients (18 atoms, 48 k-points, spin-polarised, 800 eV cutoff): 5.1 min on 16 vCPUs (Intel Xeon).", "Together these used 2.0 vCPU-hours."]}}